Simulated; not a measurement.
{"formula": "Mn5P4", "space_group": "I4/m", "property": "magnetic ground state among collinear orders", "method": {"name": "r²SCAN", "program": "dft", "known_error": "On metals of V to Ni other than oxides and halides in our tests, it told rightly whether a magnet has a net moment or is an antiferromagnet in 82 of 96, made strong magnets' net moments 14% too large on average, and gave moments to 13 of 22 that have no magnetic order. Its competing phases and elements may have used any of our builds. Put on one zero, their energies agreed within 0.13 meV per atom in nine of ten, but about one magnetic run in fifty ended in another state."}, "notes": ["The moments are spins alone, and a site's is that within a sphere whose radius is about 0.4 of its atom's shortest bond.", "A label such as Mn1 counts that element's sites, in the structure's order.", "Plain r²SCAN's moments in the antiferromagnetic metals that we tested were about right where the measured ones are large, but 1 to 2 μB too high where those are about 2 μB or less. Plain r²SCAN also gives moments, small or large, to many metals that have no magnetic order.", "r²SCAN's large moments on Mn made several metals' volumes over 5% too large in our tests."], "caution": "Some of these results are doubtful; see the notes after them.", "structure": {"cell": {"a": 8.931, "c": 3.432}, "sites": [["Mn", "2a", 0, 0, 0], ["Mn", "8h", 0.2937, 0.3783, 0], ["P", "8h", 0.0603, 0.2583, 0]], "relaxed_in": "r²SCAN", "starting_structure": "a calculated one from the Alexandria database"}, "values": {"magnetic_order": "antiferromagnetic", "kind_of_order_is_decided_in_this_method": true, "net_moment_μB_per_formula_unit": 0.0, "site_moments_μB": {"Mn1": [2.96, -2.96], "Mn2": [3.18, -3.18]}, "list_of_orders": [{"order": "the ground state's order (spins opposed in all of the Mn1–Mn2 pairs at 2.74 Å and all of the Mn2–Mn2 pairs at 2.97 Å)", "energy_meV_per_magnetic_atom": -188}, {"order": "spins opposed in none of the Mn1–Mn2 pairs at 2.74 Å and all of the Mn2–Mn2 pairs at 2.97 Å", "energy_meV_per_magnetic_atom": -154}, {"order": "spins opposed in half of the Mn1–Mn2 pairs at 2.74 Å and all of the Mn2–Mn2 pairs at 2.97 Å", "energy_meV_per_magnetic_atom": -43}, {"order": "parallel spins", "energy_meV_per_magnetic_atom": 0}]}, "ground_state": {"method": "r²SCAN", "program": "dft", "energy_above_hull_meV_per_atom": 52}, "notes_on_the_results": {"notes": ["By their coarse meshes of k-points, the list's energies can be several meV off.", "Spins are opposed in all of the Mn1–Mn2 pairs at 2.74 Å and in all of the Mn2–Mn2 pairs at 2.97 Å. The spins form alternating (001) layers, 1.7 Å apart.", "This is the lowest state found from 31 collinear starts. The list's distances and energies, per Mn, are from rougher runs with fewer k-points, on one structure close to the final one. With the two compared states relaxed and with the full k-points, this state lies 153 meV per Mn below parallel spins. The list leaves out further states, from −17.6 up."]}}